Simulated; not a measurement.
{"material": "amorphous SiO₂/largely crystalline HfO₂ with an oxide layer of 50% Sc and 50% Y", "family": "dipole layers between amorphous silica and largely crystalline hafnia", "design": {"dopant": "Y", "codopant": "Sc", "share": 50}, "added_cations_1e14_per_cm2": {"Sc": 3.63, "Y": 3.63}, "method": "Learned potentials made this structure. NEP89 quenched the two films, and PET-MAD relaxed them, and then, with every mass set to 25 u, melted the middle of the stack at 5000 K, held it at 3200 K for 4.5 ps, cooled it to 1400 K in 9 ps and then to 100 K, and relaxed it. r²SCAN at 500 eV (PAW, Γ point, dipole correction) then relaxed it for up to 12 steps, towards 0.12 eV/Å. Atoms tagged 0 stayed where the potentials put them, and those tagged 2 moved as one body. The undoped stacks' and crystalline oxides' values were calculated beforehand in the DFT code, with the same PAW files. A threshold shift is the vacuum step of a blank, which is the same stack with a layer of HfO₂, less this stack's.", "check_against_measurements": "This method missed its check: for six elements, differences between mean shifts were 0.32 V off, where 0.25 was allowed and predicting no change gives 0.44. That supports a large change's direction, and not its size. The other quantities are unchecked. Measured with Sc alone, in other stacks: −0.05 V for a whole film of its oxide, with fixed charge taken out (Adachi et al., ECS Transactions 11(4), 157, 2007). Measured with Y alone, in other stacks: −0.14 V for 0.1 nm of its oxide, and −0.22 V for 0.7 nm (Zheng et al., IEEE Transactions on Electron Devices, 2022).", "limits": "There is no silicon channel, gate metal or fixed charge, and the layer was put at the interface by hand. The potentials have no explicit long-range electrostatics. PET-MAD's energies favour large dipoles more than r²SCAN's do, so it probably exaggerates differences between layers. The slab's free faces can set its gap. The melt's height is fixed by an assumed volume for each oxide, which the added thickness mostly repeats.", "note": "This is one small glass. Its step scatters from glass to glass by 0.6 to 1.2 V, depending on the layer, so only the mean of many is a prediction. A state's shares are as the DFT code divides it among the atoms, and another division would give other shares.", "zero_of_the_shifts": "The blank only adds HfO₂ to HfO₂, which should shift nothing, yet its vacuum step lies 0.26 ± 0.05 V from that of the stack with no layer, for an unknown cause. So the zero of these shifts is unsure by about that much, and those from the blank were mostly more negative than the measured ones.", "threshold_shift_of_all_cells_V": {"mean": -0.287, "standard_error": 0.081, "cells": 128, "mean_from_the_stack_with_no_layer": -0.023}, "r2SCAN": {"vacuum_step_hafnia_less_silica_eV": -0.922, "slab_gap_eV": 3.738, "highest_filled_state_shares": {"Si": 0.02, "O": 0.94, "Hf": 0.01, "Y": 0.01, "Sc": 0.02}, "lowest_empty_state_shares": {"Si": 0.42, "O": 0.58, "Hf": 0.0, "Y": 0.0, "Sc": 0.0}, "threshold_shift_V": -0.873, "largest_force_left_eV_per_angstrom": 0.048, "dopants": {"Sc": {"effective_coordination_number": 4.77, "oxygen_bond_angstrom": 2.061, "share_of_its_oxygens_on_Si": 0.41, "share_of_its_oxygens_on_Hf": 0.53}, "Y": {"effective_coordination_number": 4.81, "oxygen_bond_angstrom": 2.243, "share_of_its_oxygens_on_Si": 0.42, "share_of_its_oxygens_on_Hf": 0.53}}, "Si_O_Si_bridges": 42, "oxygens_on_one_Si": 11, "O_O_bonds": 0}, "structure_from_the_learned_potentials": {"cell_angstrom": [10.5, 10.5, 29.0], "elements": "Si O O Si O O Si O O O O O O O O O O O Si Si O Si O O O O Si Si O O Si O O Si Si O Si O Si Si O O O O Si Si O O O O O O O Si Si O O O Si Si Si O O Si O O O Si O O O Si O O O O Hf O O O O Hf O O O O Hf O O O O O O Hf O Hf O O Hf O O O O Hf Hf Hf Hf Hf O Hf Hf Hf Hf O Hf Hf Hf O Hf O O O O Hf O Hf O O O O O O O O O O Hf O O Hf O Hf O O O O O O Y Y O O O Sc O Sc Y Sc O Y Sc O O O", "tags": "00100110100011011001000010011011101100100111100001101101110010010111010111121121111211222212122221221222112121112122112211122111221212221122211211111111111111111111", "positions_angstrom": [[9.808, 4.388, 6.106], [6.827, 3.411, 7.9], [9.772, 6.527, 12.219], [0.954, 9.727, 6.553], [6.502, 7.398, 5.557], [3.485, 4.973, 10.907], [3.022, 4.52, 9.374], [2.878, 5.903, 8.462], [8.452, 7.38, 9.915], [0.759, 0.532, 5.568], [5.803, 4.938, 6.109], [9.678, 7.114, 7.561], [7.897, 8.696, 14.547], [5.552, 0.978, 10.711], [9.866, 4.404, 7.721], [3.404, 8.188, 9.746], [10.37, 0.992, 11.46], [4.779, 7.23, 7.394], [6.358, 0.833, 6.541], [9.586, 10.097, 11.007], [8.28, 4.0, 5.712], [10.03, 7.358, 5.998], [0.396, 3.266, 5.613], [7.738, 0.859, 7.44], [5.524, 5.637, 9.655], [0.888, 8.255, 5.872], [6.811, 3.658, 6.303], [9.871, 7.141, 10.764], [3.744, 9.844, 11.601], [4.859, 0.7, 7.257], [0.03, 4.446, 9.236], [4.966, 7.299, 11.481], [5.791, 2.318, 12.981], [3.263, 0.778, 7.692], [5.82, 3.991, 9.086], [4.175, 6.398, 14.402], [3.914, 7.117, 8.738], [10.159, 9.804, 7.575], [6.394, 2.132, 11.504], [6.037, 6.415, 6.753], [4.265, 3.652, 8.719], [9.9, 3.179, 12.896], [6.236, 3.437, 10.508], [1.575, 3.86, 9.237], [4.979, 5.668, 11.285], [0.844, 1.93, 6.418], [7.196, 6.24, 7.911], [6.655, 10.052, 5.56], [10.175, 5.834, 5.431], [3.222, 1.955, 11.625], [0.115, 5.966, 9.836], [2.39, 1.992, 6.981], [2.621, 7.563, 12.438], [3.923, 0.792, 10.808], [7.415, 8.677, 5.954], [8.445, 9.747, 12.107], [9.74, 3.434, 10.234], [3.279, 0.746, 9.303], [9.21, 0.554, 8.087], [8.287, 7.394, 8.329], [9.534, 2.422, 11.509], [6.299, 2.237, 5.697], [8.869, 8.301, 5.31], [3.657, 8.266, 11.426], [10.222, 1.77, 7.618], [8.374, 0.859, 14.29], [7.986, 1.967, 11.527], [8.709, 9.819, 13.743], [7.6, 8.695, 7.597], [8.923, 0.145, 9.608], [2.43, 9.941, 7.221], [2.657, 6.575, 13.791], [10.053, 2.656, 19.074], [6.309, 3.879, 15.822], [9.825, 3.534, 15.832], [6.294, 9.06, 23.678], [6.164, 4.744, 17.716], [2.139, 7.648, 18.3], [2.795, 9.062, 23.68], [2.057, 2.378, 17.659], [9.952, 7.934, 19.571], [9.609, 9.449, 18.318], [8.353, 5.752, 17.647], [4.54, 6.657, 21.676], [4.352, 0.574, 17.994], [9.85, 8.373, 16.646], [4.538, 2.659, 23.252], [9.792, 6.621, 23.637], [1.042, 9.381, 21.867], [2.792, 3.808, 23.69], [2.688, 2.723, 20.021], [6.289, 1.366, 23.623], [2.624, 5.415, 20.04], [2.792, 10.496, 22.147], [1.034, 1.411, 21.667], [6.294, 10.497, 22.15], [4.538, 1.406, 21.667], [4.086, 5.265, 17.393], [9.793, 0.001, 22.153], [9.794, 9.064, 23.685], [9.711, 5.402, 19.984], [4.543, 9.379, 21.861], [8.042, 1.41, 21.671], [4.544, 7.913, 23.257], [1.11, 1.453, 19.524], [8.202, 1.697, 19.507], [1.039, 2.659, 23.257], [2.855, 4.146, 18.499], [6.287, 3.808, 23.68], [0.988, 6.502, 19.5], [8.138, 6.696, 19.504], [9.6, 4.123, 17.692], [8.045, 7.913, 23.258], [7.638, 8.372, 18.353], [6.29, 5.248, 22.156], [2.791, 5.248, 22.163], [6.195, 9.909, 17.95], [1.699, 2.267, 14.438], [1.043, 7.915, 23.262], [9.79, 1.368, 23.628], [6.127, 6.538, 16.346], [6.204, 10.353, 16.139], [4.147, 1.978, 15.136], [9.792, 5.251, 22.164], [8.045, 6.659, 21.675], [2.949, 9.477, 18.325], [9.746, 0.327, 20.071], [2.745, 9.697, 16.288], [8.043, 4.133, 21.87], [8.046, 9.382, 21.865], [2.868, 0.145, 20.048], [2.792, 6.62, 23.633], [6.306, 0.656, 19.848], [2.788, 1.366, 23.618], [1.041, 4.134, 21.875], [6.295, 6.617, 23.628], [2.493, 1.293, 16.027], [8.185, 0.413, 18.006], [4.537, 4.13, 21.865], [8.04, 2.662, 23.257], [9.789, 3.81, 23.689], [4.424, 1.682, 19.635], [7.692, 3.271, 18.317], [1.038, 6.662, 21.679], [10.456, 8.71, 10.739], [5.566, 5.014, 12.597], [1.005, 10.27, 18.37], [0.968, 5.025, 18.017], [3.901, 7.182, 16.471], [6.34, 1.717, 15.053], [0.531, 0.59, 15.965], [6.506, 5.572, 19.674], [8.203, 5.891, 14.683], [8.036, 7.403, 16.01], [1.976, 5.127, 13.522], [6.236, 5.453, 14.551], [3.404, 3.128, 13.349], [10.214, 1.838, 14.675], [4.734, 8.499, 18.086], [10.128, 5.156, 13.804], [0.804, 9.097, 15.457], [10.325, 9.653, 13.879], [4.903, 3.339, 18.686], [1.851, 7.331, 14.993]]}, "structure_after_r2SCAN": {"cell_angstrom": [10.5, 10.5, 29.0], "elements": "Si O O Si O O Si O O O O O O O O O O O Si Si O Si O O O O Si Si O O Si O O Si Si O Si O Si Si O O O O Si Si O O O O O O O Si Si O O O Si Si Si O O Si O O O Si O O O Si O O O O Hf O O O O Hf O O O O Hf O O O O O O Hf O Hf O O Hf O O O O Hf Hf Hf Hf Hf O Hf Hf Hf Hf O Hf Hf Hf O Hf O O O O Hf O Hf O O O O O O O O O O Hf O O Hf O Hf O O O O O O Y Y O O O Sc O Sc Y Sc O Y Sc O O O", "tags": "00100110100011011001000010011011101100100111100001101101110010010111010111121121111211222212122221221222112121112122112211122111221212221122211211111111111111111111", "positions_angstrom": [[9.808, 4.388, 6.106], [6.827, 3.411, 7.9], [9.796, 6.616, 12.181], [0.954, 9.727, 6.553], [6.502, 7.398, 5.557], [3.484, 4.997, 10.906], [3.019, 4.526, 9.37], [2.878, 5.903, 8.462], [8.456, 7.392, 9.909], [0.759, 0.532, 5.568], [5.803, 4.938, 6.109], [9.678, 7.114, 7.561], [7.764, 8.908, 14.457], [5.542, 1.076, 10.617], [9.866, 4.404, 7.721], [3.366, 8.241, 9.675], [10.359, 1.064, 11.432], [4.779, 7.23, 7.394], [6.358, 0.833, 6.541], [9.586, 10.156, 10.993], [8.28, 4.0, 5.712], [10.03, 7.358, 5.998], [0.396, 3.266, 5.613], [7.738, 0.859, 7.44], [5.45, 5.715, 9.589], [0.888, 8.255, 5.872], [6.811, 3.658, 6.303], [9.895, 7.202, 10.725], [3.763, 9.924, 11.559], [4.859, 0.7, 7.257], [0.038, 4.485, 9.223], [4.927, 7.376, 11.407], [5.763, 2.422, 12.879], [3.263, 0.778, 7.692], [5.811, 4.039, 9.051], [4.174, 6.586, 14.229], [3.914, 7.117, 8.738], [10.159, 9.804, 7.575], [6.389, 2.212, 11.424], [6.037, 6.415, 6.753], [4.265, 3.652, 8.719], [9.843, 3.292, 12.82], [6.269, 3.554, 10.478], [1.571, 3.872, 9.242], [4.964, 5.748, 11.236], [0.844, 1.93, 6.418], [7.196, 6.24, 7.911], [6.655, 10.052, 5.56], [10.175, 5.834, 5.431], [3.229, 2.058, 11.558], [0.135, 6.009, 9.808], [2.39, 1.992, 6.981], [2.554, 7.663, 12.312], [3.92, 0.873, 10.772], [7.415, 8.677, 5.954], [8.389, 9.839, 12.033], [9.715, 3.479, 10.183], [3.251, 0.77, 9.291], [9.21, 0.554, 8.087], [8.287, 7.394, 8.329], [9.508, 2.483, 11.457], [6.299, 2.237, 5.697], [8.869, 8.301, 5.31], [3.625, 8.357, 11.337], [10.222, 1.77, 7.618], [8.371, 1.025, 14.191], [7.97, 2.009, 11.45], [8.648, 9.97, 13.661], [7.6, 8.695, 7.597], [8.914, 0.171, 9.597], [2.43, 9.941, 7.221], [2.635, 6.724, 13.691], [10.016, 2.982, 18.89], [6.299, 4.148, 15.685], [9.799, 3.765, 15.704], [6.26, 9.431, 23.449], [6.11, 5.059, 17.551], [2.11, 7.958, 18.085], [2.762, 9.434, 23.451], [1.988, 2.689, 17.442], [9.919, 8.278, 19.345], [9.594, 9.783, 18.076], [8.34, 6.074, 17.475], [4.507, 7.028, 21.446], [4.288, 0.892, 17.773], [9.857, 8.619, 16.474], [4.505, 3.031, 23.022], [9.758, 6.992, 23.407], [1.009, 9.753, 21.637], [2.758, 4.179, 23.46], [2.651, 3.062, 19.785], [6.256, 1.738, 23.393], [2.583, 5.753, 19.805], [2.759, 10.868, 21.917], [1.001, 1.783, 21.438], [6.261, 10.869, 21.92], [4.504, 1.778, 21.437], [4.046, 5.602, 17.192], [9.76, 0.372, 21.923], [9.76, 9.436, 23.455], [9.679, 5.74, 19.764], [4.51, 9.751, 21.631], [8.009, 1.782, 21.441], [4.51, 8.285, 23.027], [1.082, 1.781, 19.296], [8.168, 2.009, 19.286], [1.006, 3.03, 23.027], [2.8, 4.482, 18.268], [6.253, 4.179, 23.45], [0.949, 6.836, 19.275], [8.113, 7.044, 19.302], [9.56, 4.44, 17.541], [8.011, 8.285, 23.028], [7.624, 8.693, 18.116], [6.257, 5.619, 21.926], [2.757, 5.62, 21.933], [6.162, 10.214, 17.767], [1.678, 2.433, 14.278], [1.009, 8.287, 23.032], [9.757, 1.74, 23.398], [6.112, 6.815, 16.183], [6.103, 10.611, 15.953], [4.131, 2.297, 15.044], [9.759, 5.622, 21.934], [8.012, 7.031, 21.445], [2.933, 9.762, 18.16], [9.709, 0.654, 19.834], [2.765, 9.93, 16.11], [8.009, 4.505, 21.64], [8.013, 9.754, 21.635], [2.841, 0.488, 19.835], [2.759, 6.992, 23.404], [6.269, 0.984, 19.623], [2.755, 1.737, 23.388], [1.008, 4.506, 21.645], [6.262, 6.989, 23.398], [2.495, 1.527, 15.882], [8.15, 0.742, 17.763], [4.504, 4.502, 21.635], [8.007, 3.033, 23.027], [9.756, 4.182, 23.46], [4.38, 2.014, 19.408], [7.656, 3.605, 18.156], [1.005, 7.033, 21.45], [10.457, 8.775, 10.702], [5.602, 5.109, 12.521], [1.003, 10.583, 18.172], [0.92, 5.357, 17.793], [3.932, 7.527, 16.267], [6.328, 1.98, 14.94], [0.512, 0.764, 15.808], [6.474, 5.923, 19.478], [8.219, 6.103, 14.582], [8.037, 7.633, 15.902], [1.946, 5.277, 13.469], [6.25, 5.704, 14.42], [3.385, 3.333, 13.227], [10.182, 2.033, 14.583], [4.726, 8.803, 17.95], [10.104, 5.266, 13.766], [0.831, 9.287, 15.296], [10.258, 9.727, 13.751], [4.857, 3.664, 18.466], [1.892, 7.524, 14.895]]}, "run_times": ["melt and quench of 2 cells with the learned potential PET-MAD, 64 runs (164 atoms): 2,066 to 5,312 s each on 4 vCPUs (AMD EPYC, Intel Xeon).", "r²SCAN relaxation, 128 runs (164 atoms): 88 to 698 s each on 16 vCPUs (AMD EPYC, Intel Xeon).", "HSE06 single point, 4 runs (164 atoms): 453 to 908 s each on 16 vCPUs (AMD EPYC, Intel Xeon)."]}